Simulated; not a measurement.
{"step": "AlHI* → AlH* + I*", "face": "θ-CuAl₂(001)", "about": "Part of a network of reactions for the thermal atomic layer deposition of CuAl2 on itself. The slab was cut from the crystal at rev-vdW-DF2's lattice (a = 6.044, c = 4.870 Å), and is 7.1 Å thick, with its lowest 55% of atoms held and Al outermost. In rev-vdW-DF2 it had the lowest surface energy of 29 endings of 9 low-index faces that aren't polar, each in its smallest cell, at chemical potentials midway between those of the film's equilibria with its two neighbouring solids. In rev-vdW-DF2's tests of this slab with Cl, CO and an adatom, a finer k-mesh than the energies' moved an energy of adsorption by up to 0.07 eV (5.8%), a wider cell (where the site was the same) by 0.02 eV (1.8%), and more held layers by 0.10 eV (8.0%), where the percentages are of those energies' mean size. The film is taken to be this form of the crystal, though it may grow in another, or be amorphous.", "method": "Plane-wave PAW DFT in our DFT code. rev-vdW-DF2 made the structures and vibrations, from starts that learned potentials proposed, and r²SCAN+rVV10, optB88-vdW and RPBE are single points on those structures. optB88-vdW is close kin to rev-vdW-DF2, so their agreement shows little, and RPBE has no dispersion, so it binds large fragments too weakly. A star marks what is adsorbed. Each fragment is alone in its cell on a clean face, where a film that grows is crowded and rough. Energies are electronic, with no zero-point energy unless they say so. The slab is Al64Cu24, with its lowest 48 atoms held, in a cell of 1.46 nm² by 25 Å, with a dipole correction. Its k-mesh is 3×3 for structures and 3×3 for energies, which are extrapolated from a Gaussian smearing of 0.2 eV. Each energy had a search for lower electronic states. rev-vdW-DF2's also tested for a magnet, and the other methods have spin only where it found one. Wavenumbers are with the slab held still, so by the reduced mass the stretch of a bond to one of its atoms is too low, by up to about half where that atom is much the lighter. Reactants and products are each at their lowest found, and apart, from runs that aren't among those timed here. Atoms count as bonded within 1.22 times the sum of their covalent radii plus 0.1 Å, and hollows of different stacking aren't told apart.", "search": "The learned potential PET-MAD began 18 scans and 40 guesses with the bonds half made, and refined the lowest, which it also tried at 24 other places. Another learned potential climbed from 32 copies of the lowest tops. DFT tried 3 of the lowest paths, and a lower one may exist. Moves between sites and conformers are taken to be faster than the step. One calculator jumped between all these structures, which is the likely cause of any warning on its trajectory's energy.", "known_errors": ["Against 15 barriers of small molecules on Ru, Rh, Ir and NiAl, derived from measurements (three are those of functionals that match molecular beams, one of them RPBE), the mean absolute error was 0.41 eV (46% of the mean size) in rev-vdW-DF2, 0.50 (55%) in r²SCAN+rVV10, 0.35 (39%) in optB88-vdW and 0.16 (18%) in RPBE. On average rev-vdW-DF2 put the 7 from the gas 0.56 eV (77%) too low, the 5 splittings on the surface 0.29 eV (31%) too low and the 3 recombinations 0.28 eV (22%) too high. In rev-vdW-DF2, 29 differences between them of over 0.2 eV (0.87 on average) were 58% off, and 86% had the right sign. So rev-vdW-DF2 missed our pass mark (0.2 eV and 25%, with differences under 50% off and 85% right in sign). RPBE met it. Trends between faces are barely tested. No measured case had a halogen, a precursor or a large ligand, or was on Mo or a silicide.", "In all 26 whole reactions that were checked against tabulated enthalpies (of metal halides, carbonyls and RuO₄), all four methods put the way from the gaseous precursor to the film too far uphill, by a mean 1.6 to 1.9 eV a molecule (47% to 57% of the mean size). Their spread doesn't show this error, and how it's shared among the steps is unknown.", "A random 162 steps were searched again on PET-MAD alone, about three times as hard and from another seed. In rev-vdW-DF2 its top was over 0.1 eV lower (about 14% of a typical barrier) in 24, and that much higher in 11. Only 10 of the lower ones were converged saddles that lead to the products, and those were at most 0.5 eV lower.", "As a test of the program alone, VASP made r²SCAN+rVV10 single points on the same structures for 1099 steps of smaller fragments without spin. Its barriers differed from our DFT code's by a mean 0.004 eV (0.6% of their mean size), and by at most 0.03."], "outcome": "The top is a saddle that was converged on DFT's forces, with a negative curvature along its mode. DFT relaxations from its two sides gave the structures before and after it. Those could stop at 0.05 eV/Å, so either may be a shelf and no true minimum.", "top_above_the_reactants_eV": {"rev-vdW-DF2": 0.16, "r²SCAN+rVV10": 0.28, "optB88-vdW": 0.15, "RPBE": 0.19, "range": "0.13 eV, 67% of their mean size (0.13 eV without RPBE)"}, "reaction_energy_eV": {"rev-vdW-DF2": -0.05, "r²SCAN+rVV10": -0.11, "optB88-vdW": -0.03, "RPBE": -0.03, "range": "0.08 eV, of values near zero (0.08 eV without RPBE)", "signs": "too near zero to tell"}, "rates": {"about": "By transition-state theory, at kT/h over the highest in free energy of the top and the two sides, with no tunnelling, diffusion or count of equivalent paths. Where two fragments meet, a constant is per site, and is to be multiplied by both coverages. The adsorbate's atoms vibrate harmonically on a rigid slab, with imaginary modes and those under 50 cm⁻¹ raised to that, which understates the entropy of what is loosely bound.", "°C": [200, 300, 400], "forward": {"rev-vdW-DF2_zero_point_change_to_the_top_eV": -0.02, "rev-vdW-DF2_prefactor_over_the_top_at_300_°C_per_s": "1.8e+12", "log10_rate_constant_per_s": {"rev-vdW-DF2": [10.7, 10.9, 11.2], "r²SCAN+rVV10": [9.4, 9.9, 10.3], "optB88-vdW": [10.8, 11.0, 11.2], "RPBE": [10.3, 10.7, 10.9], "range": [1.4, 1.1, 0.9], "range_without_RPBE": [1.4, 1.1, 0.9]}}, "backward": {"rev-vdW-DF2_zero_point_change_to_the_top_eV": 0.0, "rev-vdW-DF2_prefactor_over_the_top_at_300_°C_per_s": "1.6e+12", "log10_rate_constant_per_s": {"rev-vdW-DF2": [9.9, 10.3, 10.6], "r²SCAN+rVV10": [8.1, 8.8, 9.3], "optB88-vdW": [10.3, 10.6, 10.8], "RPBE": [9.8, 10.2, 10.5], "range": [2.2, 1.8, 1.5], "range_without_RPBE": [2.2, 1.8, 1.5]}}}, "in_rev-vdW-DF2": {"apart": {"AlHI*": "Al to 4 Al and 1 Cu; H to 1 Al; I to 1 Al", "AlH*": "Al to 4 Al and 1 Cu; H to 1 Al", "I*": "I to 2 Al"}, "along_the_path": {"before": {"eV_against_the_top_on_the_structures_mesh": -0.17, "parting_Al1–I3_Å": 2.77, "bonded": "Al to 4 Al and 1 Cu; H to 1 Al; I to 1 Al"}, "top": {"eV_against_the_top_on_the_structures_mesh": 0.0, "parting_Al1–I3_Å": 3.7, "bonded": "Al to 4 Al and 1 Cu; H to 1 Al; I to 2 Al"}, "after": {"eV_against_the_top_on_the_structures_mesh": -0.13, "parting_Al1–I3_Å": 5.17, "bonded": "Al to 4 Al and 1 Cu; H to 1 Al; I to 1 Al"}}, "at_the_top": {"bonds_to_the_slab_Å": {"Al1–Cu(s)": [2.6], "Al1–Al(s)": [2.62, 2.72, 2.82, 2.91], "H2–Al(s)": [1.76], "I3–Al(s)": [2.85, 3.0]}, "own_bonds_Å": {"Al1–H2": 1.77}, "bader_charge_e": -0.86, "bader_charges_e": {"Al1": 0.62, "H2": -0.82, "I3": -0.66}, "work_function_eV": {"clean": 4.06, "with_it": 4.37}, "d_band_centre_of_the_bonded_atoms_when_clean_eV": -3.8, "largest_move_of_a_slab_atom_Å": 0.36, "wavenumbers_cm-1": "9i 40 88 155 191 199 547 1103 1155", "structure_Å": "Al1 0.00 0.00 1.61; H2 -1.57 0.80 1.75; I3 -2.85 -2.13 2.65; Cu(s) -0.18 -0.25 -0.97; Al(s) 0.94 1.93 0.10; Al(s) 1.90 -1.31 0.18; Al(s) -2.27 0.77 0.13; Al(s) -1.23 -2.30 0.31; Al(s) -4.09 -1.18 0.10"}}, "run_times": ["a search for a fragment's poses with the learned potential PET-MAD (91 atoms): 178 s on 16 vCPUs (AMD EPYC).", "a search for a step's saddles with the learned potential PET-MAD (91 atoms): 610 s on 16 vCPUs (AMD EPYC).", "rev-vdW-DF2 search for a saddle and its ends in our DFT code, with the learned potential PET-MAD choosing the steps (91 atoms): 1,231 s on 16 vCPUs (AMD EPYC).", "rev-vdW-DF2 relaxation of a slab in our DFT code (88 atoms): 45 s on 16 vCPUs (AMD EPYC).", "rev-vdW-DF2 single point on a slab in our DFT code, with a search for lower electronic states, 3 runs (88 to 91 atoms): 29 to 310 s each on 16 vCPUs (AMD EPYC).", "r²SCAN+rVV10 single point on a slab in our DFT code, with a search for lower electronic states, 2 runs (88 to 91 atoms): 112 to 173 s each on 16 vCPUs (AMD EPYC).", "optB88-vdW single point on a slab in our DFT code, with a search for lower electronic states, 2 runs (88 to 91 atoms): 32 to 54 s each on 16 vCPUs (AMD EPYC).", "RPBE single point on a slab in our DFT code, with a search for lower electronic states, 2 runs (88 to 91 atoms): 34 to 52 s each on 16 vCPUs (AMD EPYC).", "searches for saddles and their ends with a learned potential, and not DFT (91 atoms): 16 s on one shared H100.", "rev-vdW-DF2 force constants of an adsorbate by finite differences in our DFT code (91 atoms): 540 s on 16 vCPUs (AMD EPYC)."]}